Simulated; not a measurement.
{"formula": "GaAlAs2", "space_group": "P-4m2", "property": "Raman spectrum", "method": {"name": "harmonic modes at Γ, from force constants, Born charges and Raman tensors by perturbation theory in r²SCAN, with Placzek's formula for a powder's areas at 532 nm and 300 K, off resonance", "program": "The DFT code, with our own scripts for the modes, their symmetries and their areas", "known_error": "In our tests on 40 insulators, half of 110 measured Raman lines were met within 1.4%, and nine in ten within 7%; the line of largest area was the one that is measured strongest in 8 of 10 crystals (whose spectra we took from memory), and no efficiency was set against a measured one."}, "notes": ["Strongest means of largest area. Widths aren't calculated, and a narrow line may stand taller.", "Stability away from Γ wasn't calculated.", "The remaining notes are on the crystal's structure and ground state.", "The gap in r²SCAN is typically 20 to 30% too narrow, by our tests."], "caution": "Some of these results are doubtful; see the notes after them.", "structure": {"cell": {"a": 4.013, "c": 5.668}, "sites": [["Ga", "1a", 0, 0, 0], ["Al", "1c", 0.5, 0.5, 0.5], ["As", "2g", 0, 0.5, 0.2507]], "relaxed_in": "r²SCAN", "starting_structure": "a calculated one from the Open Quantum Materials Database"}, "values": {"lines_allowed_by_symmetry": 6, "strongest_line_cm-1": 248, "strongest_line_percent_of_area": 44, "strongest_line_efficiency_1e-9_per_cm_per_sr": 1000, "total_efficiency_1e-9_per_cm_per_sr": 2300, "lines": [{"frequency_cm-1": 94, "symmetry": "E", "area_percent_of_strongest": 21, "kinetic_energy_and_motion": "As 59%, Ga 25%, Al 16%"}, {"frequency_cm-1": 219, "symmetry": "A1", "area_percent_of_strongest": 23, "kinetic_energy_and_motion": "As 100%"}, {"frequency_cm-1": 248, "symmetry": "E", "area_percent_of_strongest": 100, "kinetic_energy_and_motion": "As 53%, Ga 46%; stretches Ga–As"}, {"frequency_cm-1": 252, "symmetry": "B2", "area_percent_of_strongest": 32, "kinetic_energy_and_motion": "Ga 71%, As 28%; stretches Ga–As"}, {"frequency_cm-1": 354, "symmetry": "E", "area_percent_of_strongest": 39, "kinetic_energy_and_motion": "Al 72%, As 27%; stretches Al–As"}, {"frequency_cm-1": 374, "symmetry": "B2", "area_percent_of_strongest": 14, "kinetic_energy_and_motion": "Al 88%; stretches Al–As"}], "optical_modes_by_where_symmetry_allows_them": {"Raman": "A1", "Raman and infrared": "2B2 + 3E"}, "mean_electronic_permittivity": 9.73}, "ground_state": {"method": "r²SCAN", "program": "dft", "energy_above_hull_meV_per_atom": 4, "magnetic_order": "none"}, "notes_on_the_results": {"notes": ["With a least direct gap of only 1.55 eV in r²SCAN, the Raman strengths are rough, and in our test a gap of 1.2 eV gave ZnO the wrong strongest line. They grow fast as a gap narrows, so any error in the gap shows in them, and a laser of 2.33 eV that is near the real gap, or above it, gives other strengths, by resonance.", "Polar modes are given at their transverse frequencies, with only the Raman area that is scattered within about 15 cm⁻¹ of those. Their longitudinal and oblique waves scatter at other frequencies, up to 394 cm⁻¹, and are left out of the lines, the total and the shares."]}, "run_times": {"this_property": ["r²SCAN DFPT Γ-point phonons, permittivity and Born charges with their ground state (4 atoms, 150 k-points, 968-point k-mesh for the density and further k-points of its own for the field's response): 47 s on 4 vCPUs (AMD EPYC).", "r²SCAN DFPT Raman tensors and χ⁽²⁾ with their ground state (4 atoms, 144 k-points, 1,152-point k-mesh for the density and further k-points of its own for the field's response): 1.8 min on 16 vCPUs (AMD EPYC).", "Together these used 31 vCPU-minutes."]}}